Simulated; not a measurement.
{"formula": "C11H15Cl6NO3", "space_group": "P2_1", "property": "electric field gradients and quadrupole couplings", "method": {"name": "r²SCAN+rVV10", "program": "dft", "known_error": "In our tests on 74 crystals, 83 quadrupole couplings of various elements lay typically 10% from the measured ones, and within 25% four times in five, though small ones can be far off."}, "notes": ["The gradients are for atoms at rest. Vzz is the tensor's principal value of largest size. A coupling is the size of eQVzz/h, for the isotope's tabulated quadrupole moment Q (Stone, IAEA, INDC(NDS)-0833, 2021). A site's number counts its element's sites in the structure's order.", "Our tests had no ²H, and no ¹⁴N in a molecule. Where water or a CH₃, NH₃ or NH₄ group turns, a measured coupling is an average, and can be far smaller.", "The remaining notes are on the crystal's structure and ground state.", "In a crystal of molecules, the gap in r²SCAN+rVV10 was typically 35 to 45% narrower than by G₀W₀ in our tests."], "caution": "Some of these results are doubtful; see the notes after them.", "values": {"sites": {"C1": {"Vzz_1e21_V_per_m2": -3.49, "asymmetry": 0.04}, "C2": {"Vzz_1e21_V_per_m2": -1.25, "asymmetry": 0.91}, "C3": {"Vzz_1e21_V_per_m2": 1.66, "asymmetry": 0.68}, "C4": {"Vzz_1e21_V_per_m2": 1.29, "asymmetry": 0.21}, "C5": {"Vzz_1e21_V_per_m2": 3.92, "asymmetry": 0.45}, "C6": {"Vzz_1e21_V_per_m2": -3.5, "asymmetry": 0.11}, "C7": {"Vzz_1e21_V_per_m2": 1.75, "asymmetry": 0.36}, "C8": {"Vzz_1e21_V_per_m2": 3.85, "asymmetry": 0.75}, "C9": {"Vzz_1e21_V_per_m2": 1.16, "asymmetry": 0.97}, "C10": {"Vzz_1e21_V_per_m2": 1.25, "asymmetry": 0.14}, "C11": {"Vzz_1e21_V_per_m2": 2.71, "asymmetry": 0.54}, "H1": {"Vzz_1e21_V_per_m2": 2.63, "asymmetry": 0.04, "isotope": "2H", "quadrupole_coupling_size_MHz": 0.182, "highest_NQR_line_MHz": 0.138}, "H2": {"Vzz_1e21_V_per_m2": 2.77, "asymmetry": 0.04, "isotope": "2H", "quadrupole_coupling_size_MHz": 0.191, "highest_NQR_line_MHz": 0.145}, "H3": {"Vzz_1e21_V_per_m2": 2.65, "asymmetry": 0.05, "isotope": "2H", "quadrupole_coupling_size_MHz": 0.183, "highest_NQR_line_MHz": 0.14}, "H4": {"Vzz_1e21_V_per_m2": 2.81, "asymmetry": 0.03, "isotope": "2H", "quadrupole_coupling_size_MHz": 0.194, "highest_NQR_line_MHz": 0.147}, "H5": {"Vzz_1e21_V_per_m2": 3.15, "asymmetry": 0.21, "isotope": "2H", "quadrupole_coupling_size_MHz": 0.218, "highest_NQR_line_MHz": 0.175}, "H6": {"Vzz_1e21_V_per_m2": 2.61, "asymmetry": 0.03, "isotope": "2H", "quadrupole_coupling_size_MHz": 0.181, "highest_NQR_line_MHz": 0.137}, "H7": {"Vzz_1e21_V_per_m2": 2.62, "asymmetry": 0.03, "isotope": "2H", "quadrupole_coupling_size_MHz": 0.181, "highest_NQR_line_MHz": 0.137}, "H8": {"Vzz_1e21_V_per_m2": 2.81, "asymmetry": 0.04, "isotope": "2H", "quadrupole_coupling_size_MHz": 0.194, "highest_NQR_line_MHz": 0.148}, "H9": {"Vzz_1e21_V_per_m2": 2.71, "asymmetry": 0.04, "isotope": "2H", "quadrupole_coupling_size_MHz": 0.187, "highest_NQR_line_MHz": 0.142}, "H10": {"Vzz_1e21_V_per_m2": 2.78, "asymmetry": 0.04, "isotope": "2H", "quadrupole_coupling_size_MHz": 0.192, "highest_NQR_line_MHz": 0.146}, "H11": {"Vzz_1e21_V_per_m2": 2.69, "asymmetry": 0.05, "isotope": "2H", "quadrupole_coupling_size_MHz": 0.186, "highest_NQR_line_MHz": 0.142}, "H12": {"Vzz_1e21_V_per_m2": 2.68, "asymmetry": 0.05, "isotope": "2H", "quadrupole_coupling_size_MHz": 0.185, "highest_NQR_line_MHz": 0.141}, "H13": {"Vzz_1e21_V_per_m2": 2.84, "asymmetry": 0.04, "isotope": "2H", "quadrupole_coupling_size_MHz": 0.196, "highest_NQR_line_MHz": 0.149}, "H14": {"Vzz_1e21_V_per_m2": 2.04, "asymmetry": 0.11, "isotope": "2H", "quadrupole_coupling_size_MHz": 0.141, "highest_NQR_line_MHz": 0.11}, "H15": {"Vzz_1e21_V_per_m2": 2.81, "asymmetry": 0.03, "isotope": "2H", "quadrupole_coupling_size_MHz": 0.194, "highest_NQR_line_MHz": 0.147}, "O1": {"Vzz_1e21_V_per_m2": -14.5, "asymmetry": 0.13, "isotope": "17O", "quadrupole_coupling_size_MHz": 8.99, "highest_NQR_line_MHz": 2.69}, "O2": {"Vzz_1e21_V_per_m2": -12.9, "asymmetry": 0.56, "isotope": "17O", "quadrupole_coupling_size_MHz": 7.98, "highest_NQR_line_MHz": 2.27}, "O3": {"Vzz_1e21_V_per_m2": 12.4, "asymmetry": 0.17, "isotope": "17O", "quadrupole_coupling_size_MHz": 7.69, "highest_NQR_line_MHz": 2.29}, "N": {"Vzz_1e21_V_per_m2": -7.38, "asymmetry": 0.34, "isotope": "14N", "quadrupole_coupling_size_MHz": 3.65, "highest_NQR_line_MHz": 3.04}, "Cl1": {"Vzz_1e21_V_per_m2": 38.3, "asymmetry": 0.03, "Vzz_axis": "towards a neighbouring C", "isotope": "35Cl", "quadrupole_coupling_size_MHz": 75.6, "highest_NQR_line_MHz": 37.8}, "Cl2": {"Vzz_1e21_V_per_m2": 37.8, "asymmetry": 0.04, "Vzz_axis": "towards a neighbouring C", "isotope": "35Cl", "quadrupole_coupling_size_MHz": 74.6, "highest_NQR_line_MHz": 37.3}, "Cl3": {"Vzz_1e21_V_per_m2": 37.6, "asymmetry": 0.02, "Vzz_axis": "towards a neighbouring C", "isotope": "35Cl", "quadrupole_coupling_size_MHz": 74.3, "highest_NQR_line_MHz": 37.2}, "Cl4": {"Vzz_1e21_V_per_m2": 38.5, "asymmetry": 0.02, "Vzz_axis": "towards a neighbouring C", "isotope": "35Cl", "quadrupole_coupling_size_MHz": 76.1, "highest_NQR_line_MHz": 38.1}, "Cl5": {"Vzz_1e21_V_per_m2": 38.3, "asymmetry": 0.02, "Vzz_axis": "towards a neighbouring C", "isotope": "35Cl", "quadrupole_coupling_size_MHz": 75.7, "highest_NQR_line_MHz": 37.8}, "Cl6": {"Vzz_1e21_V_per_m2": 38.7, "asymmetry": 0.02, "Vzz_axis": "towards a neighbouring C", "isotope": "35Cl", "quadrupole_coupling_size_MHz": 76.4, "highest_NQR_line_MHz": 38.2}}}, "structure": {"cell": {"a": 5.739, "b": 11.057, "c": 13.085, "beta": 98.55}, "sites": [["C", "2a", 0.0207, 0, 0.1849], ["C", "2a", 0.0328, 0.6712, 0.9472], ["C", "2a", 0.0409, 0.6339, 0.8341], ["C", "2a", 0.1167, 0.2158, 0.2406], ["C", "2a", 0.2633, 0.6528, 0.0168], ["C", "2a", 0.2949, 0.6064, 0.4464], ["C", "2a", 0.359, 0.6472, 0.342], ["C", "2a", 0.3914, 0.964, 0.8682], ["C", "2a", 0.4422, 0.5395, 0.283], ["C", "2a", 0.4552, 0.2466, 0.644], ["C", "2a", 0.4837, 0.5713, 0.1736], ["H", "2a", -0.002, 0.2689, 0.0534], ["H", "2a", 0.0556, 0.3085, 0.2271], ["H", "2a", 0.1139, 0.1287, 0.0222], ["H", "2a", 0.1091, 0.1922, 0.3207], ["H", "2a", 0.1125, 0.5543, 0.1206], ["H", "2a", 0.2229, 0.6421, 0.8188], ["H", "2a", 0.194, 0.6829, 0.2996], ["H", "2a", 0.2993, 0.2112, 0.2269], ["H", "2a", 0.3156, 0.4654, 0.2778], ["H", "2a", 0.285, 0.2102, 0.6093], ["H", "2a", 0.3921, 0.0059, 0.6744], ["H", "2a", 0.4001, 0.149, 0.8275], ["H", "2a", 0.4363, 0.2856, 0.7186], ["H", "2a", 0.4675, 0.8002, 0.924], ["H", "2a", 0.497, 0.8199, 0.4043], ["O", "2a", 0.1826, 0.964, 0.877], ["O", "2a", 0.4515, 0.6909, 0.992], ["O", "2a", 0.4649, 0.3722, 0.1112], ["N", "2a", 0.262, 0.5978, 0.1078], ["Cl", "2a", 0.0131, 0.4582, 0.6859], ["Cl", "2a", 0.0783, 0.4876, 0.4287], ["Cl", "2a", 0.1719, 0.4053, 0.9005], ["Cl", "2a", 0.1692, 0.7291, 0.5092], ["Cl", "2a", 0.3154, 0.968, 0.1647], ["Cl", "2a", 0.4554, 0.0528, 0.469]], "relaxed_in": "r²SCAN+rVV10", "starting_structure": "a measured one from the Crystallography Open Database"}, "ground_state": {"method": "r²SCAN+rVV10", "program": "dft", "energy_above_hull_meV_per_atom": 224, "magnetic_order": "none"}, "notes_on_the_results": {"notes": ["By Löwdin's projections, Cl4's p orbital along the axis of Vzz holds 1.25 electrons, and the two across it 1.95 each on average; Cl5's p orbital along the axis of Vzz holds 1.24 electrons, and the two across it 1.94 each on average; Cl6's p orbital along the axis of Vzz holds 1.23 electrons, and the two across it 1.94 each on average. These counts move charge from anions to cations, so they compare only between sites with like neighbours, and to about 0.03 electron. In our tests such counts followed large changes of a gradient, but not always those of about 10%.", "Where the asymmetry is near 1, Vzz's sign and axis say little.", "The remaining notes are on the crystal's structure and ground state.", "Its volume ends 6% smaller than in the measured structure from which it began. The calculation leaves out thermal and zero-point expansion."]}, "run_times": {"this_property": ["r²SCAN+rVV10 single point with electric field gradients (72 atoms, 48 k-points): 1.7 min on 16 vCPUs (Intel Xeon).", "r²SCAN+rVV10 single point (72 atoms, 48 k-points): 2.6 min on 16 vCPUs (Intel Xeon).", "Together these used 69 vCPU-minutes."]}}